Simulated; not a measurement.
{"material": "NiGa on 4H-SiC(0001)", "family": "contacts to silicon carbide", "design": {"semiconductor": "4H-SiC", "face": "(0001)", "contact": "NiGa"}, "name": "NiGa on 4H-SiC(0001)", "semiconductor": "4H-SiC", "semiconductor_face": "(0001)", "contact": "NiGa", "contact_structure": "CsCl type", "contact_space_group": "Pm-3m", "spin": "none, so any magnetic order is left out", "terminating_element": null, "segregated_element": null, "method": "Periodic cells of alternating semiconductor and contact, each with two interfaces and its own orientation of the contact, which takes the strain. The learned potential PET-MAD chose each cell's endings and arrangement. Our DFT code then relaxed all but the semiconductor's middle in r²SCAN (PAW, 480 eV). A barrier joins r²SCAN's Fermi level to the bulk's HSE06 band edges through the electrostatic potential in that middle, with spin–orbit coupling in the valence edge. It is the named face's, and the interface energy is the mean of that face's and the opposite one's. The interface energy is against the bulk semiconductor and the strained contact, whose strain energy is the learned potential's, at the chemical potentials given, which are in the middle of any range that is left free, and against the pure element for any added atoms. That with no reservoir has each cell at the potentials that favour it least, of those that the two crystals allow. A relaxation has settled once its forces are under 0.12 eV/Å and the next step promises under 0.03 eV, or once they are under 0.35 eV/Å and two steps have gained under 0.03 eV.", "check_against_measurements": {"summary": "This method failed its comparison with measurements on such contacts. Against 8 published barriers of cleanly laid or reacted contacts on bare 6H-SiC, it was 0.39 eV off (root mean square), and 0.18 eV too high on average. Seven more, on oxygen-covered 3C-SiC, were 0.71 eV too low. Over all 15, the difference between two contacts was 0.51 eV off, which is worse than the 0.41 eV of predicting none, and had the right sign in only 12 of 23 pairs that differ by 0.2 eV or more. Most compounds, and interface energies, are unchecked. The calculated gaps are 0.11 to 0.14 eV under the measured ones in Hara's thesis (Kyoto University). So these values are this method's, and aren't known to be a real contact's.", "properties": {}}, "notes": ["with one cell, the barrier is that of the arrangement found, and another search could give a different one", "on this polar face the barrier is rough, as the potential's slope in the semiconductor's middle is followed in a straight line to the face", "every interface is clean and at 0 K; the search lets the outer 3 to 4 Å of each crystal mix, which for a reactive metal can take up most or all of the contact, as that may be only 11 Å thick", "the search is short and can miss the lowest arrangement, and the barriers have no image lowering or band bending", "the k-mesh is shifted to leave out the zone's centre, so states at a band's very edge aren't sampled; a negative barrier means that the Fermi level lies in the band, and its size is rough", "VASP supplied the band edges' small steps from the k-mesh to the true extrema, and the spin–orbit shift", "the search could add or remove outer atoms, so the element that meets the contact needn't be the one that usually ends this face"], "electron_barrier_eV": 1.48, "hole_barrier_eV": 1.65, "hse06_band_gap_eV": 3.14, "interface_energy_J_per_m2": 1.81, "interface_energy_with_no_reservoir_J_per_m2": 2.41, "values_are": "means over the cells", "cells_without_a_result": 0, "barrier_standard_error_eV": 0.27, "barrier_standard_error_is": "from the 0.27 eV by which such a contact's cells usually scatter", "chemical_potentials_against_the_elements_eV": {"Si": -0.36, "C": -0.36, "Ni": -0.36, "Ga": -0.36}, "cells": [{"contact_face": "(111)", "contact_strains_percent": [-0.0, -0.0], "area_angstrom2": 57.4, "formula": "C63Ga28Ni33Si70", "electron_barrier_eV": 1.48, "hole_barrier_eV": 1.65, "interface_energy_J_per_m2": 1.81, "rough_electron_barrier_at_the_opposite_face_eV": 1.57, "k_mesh": [4, 4, 1], "largest_force_eV_per_angstrom": 0.095, "relaxation_settled": true, "thickest_mixed_layer_angstrom": 0.9, "contact_atoms": 61, "contact_atoms_over_3.6_angstrom_from_the_semiconductors": 39, "structure_from_the_learned_potential": {"lattice_angstrom": [[-1.538, 7.991, 0.0], [-6.152, -5.327, 0.0], [0.814, 0.365, 37.731]], "species": ["Ga", "Ga", "Ga", "Ga", "Ni", "Ni", "Ni", "Ga", "Ga", "Ga", "Ga", "Ni", "Ni", "Ni", "Ni", "Ni", "Si", "Ni", "Si", "Si", "Si", "Si", "Si", "Si", "C", "C", "C", "C", "C", "C", "C", "Si", "Si", "Si", "Si", "Si", "Si", "Si", "C", "C", "C", "C", "C", "C", "C", "Si", "Si", "Si", "Si", "Si", "Si", "Si", "C", "C", "C", "C", "C", "C", "C", "Si", "Si", "Si", "Si", "Si", "Si", "Si", "C", "C", "C", "C", "C", "C", "C", "Si", "Si", "Si", "Si", "Si", "Si", "Si", "C", "C", "C", "C", "C", "C", "C", "Si", "Si", "Si", "Si", "Si", "Si", "Si", "C", "C", "C", "C", "C", "C", "C", "Si", "Si", "Si", "Si", "Si", "Si", "Si", "C", "C", "C", "C", "C", "C", "C", "Si", "Si", "Si", "Si", "Si", "Si", "Si", "C", "C", "C", "C", "C", "C", "C", "Si", "Si", "Si", "Si", "Si", "Si", "Si", "C", "C", "C", "C", "C", "C", "C", "Si", "Si", "Si", "Si", "Si", "Si", "Si", "Ni", "Ni", "Ni", "Ni", "Ga", "Ga", "Ga", "Ga", "Ni", "Ni", "Ni", "Ni", "Ga", "Ga", "Ga", "Ga", "Ni", "Ni", "Ni", "Ni", "Ga", "Ga", "Ga", "Ga", "Ni", "Ni", "Ni", "Ni", "Ga", "Ga", "Ga", "Ga", "Ni", "Ni", "Ni", "Ni", "Ga", "Ga", "Ga", "Ga", "Ni", "Ni", "Ni", "Ni"], "cartesian_positions_angstrom": [[-4.666, -0.61, -16.443], [-5.458, 3.36, -16.436], [-2.423, 6.036, -16.372], [-1.773, 2.021, -16.185], [-6.949, -0.856, -15.619], [-6.16, -5.171, -15.601], [-3.332, -2.484, -15.535], [-2.39, -0.325, -14.915], [-3.113, 3.9, -14.842], [-5.741, 1.203, -14.801], [-5.729, -2.798, -14.77], [-5.783, 3.378, -13.792], [-4.631, -0.689, -13.788], [-3.556, 1.741, -13.795], [-1.632, 6.387, -13.588], [-1.18, 1.076, -13.495], [-3.33, -2.5, -13.239], [-5.412, -2.777, -12.396], [-6.387, -0.395, -12.352], [-3.005, 0.104, -12.346], [-7.4, 2.82, -12.221], [-4.303, 2.997, -12.199], [-1.647, 2.801, -12.163], [-2.826, 5.096, -12.159], [-6.173, -0.022, -10.45], [-3.067, 0.0, -10.446], [-4.652, -2.672, -10.434], [-4.598, 2.685, -10.38], [-7.653, 2.664, -10.372], [-3.048, 5.332, -10.322], [-1.576, 2.648, -10.292], [-4.627, -0.924, -9.846], [-6.136, 1.75, -9.799], [-1.517, -0.876, -9.785], [-4.653, 4.478, -9.779], [-6.134, -3.537, -9.761], [-3.089, 1.764, -9.73], [-1.53, 4.43, -9.695], [-4.612, -0.888, -7.916], [-6.145, 1.764, -7.898], [-1.537, -0.877, -7.89], [-4.621, 4.444, -7.881], [-6.154, -3.558, -7.863], [-3.089, 1.764, -7.857], [-1.531, 4.438, -7.835], [-3.08, -1.77, -7.258], [-6.153, 3.546, -7.25], [-4.621, 0.872, -7.245], [-6.137, -1.782, -7.24], [-1.537, 6.221, -7.243], [-3.085, 3.551, -7.237], [-1.538, 0.889, -7.236], [-1.538, 0.888, -5.346], [-3.078, 3.55, -5.348], [-6.146, -1.777, -5.347], [-1.538, 6.22, -5.351], [-3.075, -1.774, -5.358], [-4.617, 0.883, -5.351], [-6.15, 3.546, -5.353], [-6.15, -3.554, -4.726], [-1.537, 4.439, -4.728], [-4.612, -0.89, -4.723], [-6.151, 1.774, -4.724], [-1.539, -0.888, -4.725], [-3.078, 1.774, -4.725], [-4.615, 4.439, -4.728], [-6.152, -3.552, -2.836], [-1.538, 4.44, -2.836], [-4.614, -0.888, -2.836], [-6.152, 1.776, -2.836], [-1.538, -0.888, -2.836], [-3.076, 1.776, -2.836], [-4.614, 4.44, -2.836], [-4.614, -2.664, -2.205], [-6.152, 0.0, -2.205], [-3.076, 0.0, -2.205], [-4.614, 2.664, -2.205], [0.0, 0.0, -2.205], [-1.538, 2.664, -2.205], [-3.076, 5.327, -2.205], [-4.614, -2.664, -0.312], [-6.152, 0.0, -0.312], [-3.076, 0.0, -0.312], [-4.614, 2.664, -0.312], [0.0, 0.0, -0.312], [-1.538, 2.664, -0.312], [-3.076, 5.327, -0.312], [-6.152, -3.552, 0.312], [-1.538, 4.44, 0.312], [-4.614, -0.888, 0.312], [-6.152, 1.776, 0.312], [-1.538, -0.888, 0.312], [-3.076, 1.776, 0.312], [-4.614, 4.44, 0.312], [-6.152, -3.552, 2.199], [-1.538, 4.44, 2.199], [-4.614, -0.888, 2.199], [-6.152, 1.776, 2.199], [-1.538, -0.888, 2.199], [-3.076, 1.776, 2.199], [-4.614, 4.44, 2.199], [-1.538, 0.888, 2.83], [-3.076, 3.552, 2.83], [-6.152, -1.776, 2.83], [-1.538, 6.215, 2.83], [-3.076, -1.776, 2.83], [-4.614, 0.888, 2.83], [-6.152, 3.552, 2.83], [-1.542, 0.89, 4.726], [-3.072, 3.554, 4.728], [-6.148, -1.775, 4.725], [-1.536, 6.218, 4.731], [-3.079, -1.774, 4.726], [-4.614, 0.892, 4.729], [-6.152, 3.55, 4.727], [-6.153, -3.553, 5.343], [-1.53, 4.44, 5.349], [-4.615, -0.883, 5.348], [-6.15, 1.777, 5.357], [-1.542, -0.885, 5.343], [-3.078, 1.781, 5.356], [-4.613, 4.438, 5.341], [-4.61, 4.439, 7.229], [-6.15, -3.562, 7.233], [-4.62, -0.882, 7.244], [-1.547, -0.885, 7.232], [-3.077, 1.784, 7.254], [-1.523, 4.436, 7.247], [-6.146, 1.777, 7.262], [-4.611, -2.666, 7.842], [-3.071, 5.326, 7.832], [-1.547, 7.982, 7.86], [-3.083, 0.006, 7.872], [-1.528, 2.655, 7.875], [-6.147, 0.007, 7.887], [-4.611, 2.679, 7.897], [-4.613, -2.661, 9.72], [-3.053, 5.315, 9.716], [-3.1, 0.011, 9.774], [-1.511, 2.641, 9.78], [-4.613, 2.714, 9.818], [-0.042, -0.028, 9.766], [-6.153, 0.04, 9.835], [-1.54, 4.412, 10.363], [-6.116, -3.579, 10.402], [-4.605, -0.912, 10.388], [-1.595, -0.925, 10.402], [-4.6, 4.517, 10.434], [-3.073, 1.79, 10.468], [-6.167, 1.853, 10.448], [-6.118, -0.416, 12.053], [-5.528, -4.68, 12.344], [-3.91, 5.837, 12.313], [-3.057, 1.973, 12.673], [-4.74, -2.432, 12.791], [-1.669, 0.11, 12.869], [-2.219, 4.163, 12.858], [-5.375, 1.687, 12.944], [-3.976, -0.224, 13.805], [-4.58, 3.839, 13.821], [-0.804, 2.297, 13.896], [-1.581, 6.426, 13.808], [-6.22, -0.71, 14.55], [-6.916, 3.286, 14.714], [-3.897, 6.012, 14.693], [-3.128, 1.962, 14.932], [-1.547, 0.175, 15.488], [-4.68, -2.452, 15.398], [-2.315, 4.216, 15.408], [-5.457, 1.488, 15.49], [-0.805, 2.408, 16.365], [-3.893, -0.262, 16.311], [-1.588, 6.398, 16.316], [-4.649, 3.756, 16.306], [-3.904, 5.972, 17.168], [-6.936, 3.288, 17.174], [-3.118, 1.96, 17.315], [-6.199, -0.704, 17.108], [-1.565, 0.195, 17.959], [-4.675, -2.471, 17.99], [-2.343, 4.193, 17.945], [-5.446, 1.501, 17.981], [-4.652, 3.707, 18.772], [-1.612, 6.404, 18.835], [-3.885, -0.234, 18.8], [-0.83, 2.421, 18.916], [-3.943, 5.943, 19.654], [-6.955, 3.313, 19.66], [-3.114, 1.973, 19.803], [-6.196, -0.685, 19.638], [-5.447, 1.536, 20.459], [-2.346, 4.235, 20.415], [-4.742, -2.464, 20.51], [-1.548, 0.167, 20.388]]}, "structure_relaxed_in_r2scan": {"lattice_angstrom": [[-1.538, 7.991, 0.0], [-6.152, -5.327, 0.0], [0.808, 0.347, 37.722]], "species": ["Ga", "Ga", "Ga", "Ga", "Ni", "Ni", "Ni", "Ga", "Ga", "Ga", "Ga", "Ni", "Ni", "Ni", "Ni", "Ni", "Si", "Ni", "Si", "Si", "Si", "Si", "Si", "Si", "C", "C", "C", "C", "C", "C", "C", "Si", "Si", "Si", "Si", "Si", "Si", "Si", "C", "C", "C", "C", "C", "C", "C", "Si", "Si", "Si", "Si", "Si", "Si", "Si", "C", "C", "C", "C", "C", "C", "C", "Si", "Si", "Si", "Si", "Si", "Si", "Si", "C", "C", "C", "C", "C", "C", "C", "Si", "Si", "Si", "Si", "Si", "Si", "Si", "C", "C", "C", "C", "C", "C", "C", "Si", "Si", "Si", "Si", "Si", "Si", "Si", "C", "C", "C", "C", "C", "C", "C", "Si", "Si", "Si", "Si", "Si", "Si", "Si", "C", "C", "C", "C", "C", "C", "C", "Si", "Si", "Si", "Si", "Si", "Si", "Si", "C", "C", "C", "C", "C", "C", "C", "Si", "Si", "Si", "Si", "Si", "Si", "Si", "C", "C", "C", "C", "C", "C", "C", "Si", "Si", "Si", "Si", "Si", "Si", "Si", "Ni", "Ni", "Ni", "Ni", "Ga", "Ga", "Ga", "Ga", "Ni", "Ni", "Ni", "Ni", "Ga", "Ga", "Ga", "Ga", "Ni", "Ni", "Ni", "Ni", "Ga", "Ga", "Ga", "Ga", "Ni", "Ni", "Ni", "Ni", "Ga", "Ga", "Ga", "Ga", "Ni", "Ni", "Ni", "Ni", "Ga", "Ga", "Ga", "Ga", "Ni", "Ni", "Ni", "Ni"], "cartesian_positions_angstrom": [[-4.645, -0.599, -16.429], [-5.478, 3.374, -16.422], [-2.424, 6.028, -16.354], [-1.778, 2.039, -16.167], [-6.921, -0.868, -15.666], [-6.171, -5.177, -15.609], [-3.324, -2.485, -15.543], [-2.4, -0.303, -14.938], [-3.09, 3.925, -14.866], [-5.769, 1.176, -14.789], [-5.708, -2.791, -14.765], [-5.824, 3.355, -13.795], [-4.572, -0.691, -13.773], [-3.54, 1.767, -13.819], [-1.679, 6.354, -13.588], [-1.184, 1.091, -13.51], [-3.338, -2.56, -13.257], [-5.422, -2.743, -12.406], [-6.361, -0.419, -12.328], [-2.989, 0.137, -12.346], [-7.437, 2.802, -12.227], [-4.336, 2.981, -12.198], [-1.635, 2.811, -12.155], [-2.829, 5.071, -12.156], [-6.168, -0.024, -10.439], [-3.064, 0.006, -10.456], [-4.653, -2.672, -10.416], [-4.6, 2.685, -10.376], [-7.653, 2.665, -10.38], [-3.048, 5.325, -10.321], [-1.573, 2.652, -10.289], [-4.623, -0.924, -9.84], [-6.138, 1.753, -9.796], [-1.515, -0.88, -9.793], [-4.656, 4.476, -9.768], [-6.132, -3.537, -9.76], [-3.086, 1.769, -9.73], [-1.528, 4.43, -9.688], [-4.611, -0.883, -7.91], [-6.144, 1.768, -7.894], [-1.538, -0.878, -7.894], [-4.619, 4.446, -7.874], [-6.157, -3.559, -7.86], [-3.089, 1.764, -7.856], [-1.529, 4.438, -7.83], [-3.08, -1.768, -7.259], [-6.153, 3.548, -7.249], [-4.621, 0.876, -7.244], [-6.136, -1.782, -7.241], [-1.537, 6.224, -7.245], [-3.084, 3.551, -7.239], [-1.54, 0.888, -7.238], [-1.541, 0.887, -5.344], [-3.078, 3.55, -5.346], [-6.145, -1.777, -5.346], [-1.54, 6.221, -5.349], [-3.076, -1.773, -5.356], [-4.619, 0.883, -5.348], [-6.151, 3.546, -5.35], [-6.151, -3.554, -4.726], [-1.536, 4.439, -4.729], [-4.612, -0.889, -4.724], [-6.152, 1.774, -4.724], [-1.54, -0.887, -4.725], [-3.08, 1.773, -4.725], [-4.615, 4.44, -4.728], [-6.152, -3.552, -2.836], [-1.538, 4.44, -2.836], [-4.614, -0.888, -2.836], [-6.152, 1.776, -2.836], [-1.538, -0.888, -2.836], [-3.076, 1.776, -2.836], [-4.614, 4.44, -2.836], [-4.614, -2.664, -2.205], [-6.152, 0.0, -2.205], [-3.076, 0.0, -2.205], [-4.614, 2.664, -2.205], [0.0, 0.0, -2.205], [-1.538, 2.664, -2.205], [-3.076, 5.327, -2.205], [-4.614, -2.664, -0.312], [-6.152, 0.0, -0.312], [-3.076, 0.0, -0.312], [-4.614, 2.664, -0.312], [0.0, 0.0, -0.312], [-1.538, 2.664, -0.312], [-3.076, 5.327, -0.312], [-6.152, -3.552, 0.312], [-1.538, 4.44, 0.312], [-4.614, -0.888, 0.312], [-6.152, 1.776, 0.312], [-1.538, -0.888, 0.312], [-3.076, 1.776, 0.312], [-4.614, 4.44, 0.312], [-6.152, -3.552, 2.199], [-1.538, 4.44, 2.199], [-4.614, -0.888, 2.199], [-6.152, 1.776, 2.199], [-1.538, -0.888, 2.199], [-3.076, 1.776, 2.199], [-4.614, 4.44, 2.199], [-1.538, 0.888, 2.83], [-3.076, 3.552, 2.83], [-6.152, -1.776, 2.83], [-1.538, 6.215, 2.83], [-3.076, -1.776, 2.83], [-4.614, 0.888, 2.83], [-6.152, 3.552, 2.83], [-1.542, 0.888, 4.723], [-3.072, 3.552, 4.725], [-6.149, -1.779, 4.722], [-1.536, 6.215, 4.729], [-3.078, -1.778, 4.722], [-4.613, 0.89, 4.726], [-6.152, 3.549, 4.723], [-6.154, -3.557, 5.346], [-1.531, 4.436, 5.35], [-4.615, -0.886, 5.347], [-6.148, 1.775, 5.357], [-1.542, -0.888, 5.345], [-3.077, 1.779, 5.359], [-4.612, 4.436, 5.344], [-4.61, 4.437, 7.225], [-6.151, -3.564, 7.23], [-4.619, -0.886, 7.236], [-1.55, -0.89, 7.229], [-3.077, 1.782, 7.254], [-1.525, 4.431, 7.242], [-6.145, 1.778, 7.255], [-4.613, -2.67, 7.846], [-3.071, 5.322, 7.84], [-1.548, 7.977, 7.863], [-3.086, 0.004, 7.879], [-1.525, 2.649, 7.887], [-6.148, 0.004, 7.877], [-4.61, 2.68, 7.904], [-4.613, -2.67, 9.712], [-3.047, 5.31, 9.721], [-3.101, 0.009, 9.773], [-1.507, 2.635, 9.788], [-4.61, 2.711, 9.821], [-0.042, -0.033, 9.757], [-6.149, 0.035, 9.806], [-1.536, 4.408, 10.36], [-6.11, -3.587, 10.421], [-4.605, -0.923, 10.374], [-1.593, -0.923, 10.401], [-4.604, 4.518, 10.439], [-3.072, 1.785, 10.483], [-6.165, 1.842, 10.431], [-6.102, -0.39, 12.047], [-5.514, -4.599, 12.401], [-3.925, 5.824, 12.326], [-3.056, 1.963, 12.695], [-4.757, -2.368, 12.795], [-1.66, 0.109, 12.831], [-2.2, 4.16, 12.837], [-5.384, 1.712, 12.911], [-3.971, -0.191, 13.874], [-4.584, 3.848, 13.832], [-0.812, 2.289, 13.957], [-1.584, 6.439, 13.794], [-6.228, -0.716, 14.536], [-6.906, 3.286, 14.752], [-3.904, 6.021, 14.696], [-3.123, 1.99, 14.965], [-1.554, 0.184, 15.44], [-4.675, -2.45, 15.387], [-2.323, 4.249, 15.372], [-5.454, 1.47, 15.433], [-0.808, 2.403, 16.385], [-3.895, -0.256, 16.331], [-1.576, 6.409, 16.313], [-4.638, 3.754, 16.323], [-3.898, 5.992, 17.158], [-6.894, 3.295, 17.197], [-3.117, 1.945, 17.371], [-6.2, -0.72, 17.1], [-1.546, 0.192, 17.928], [-4.662, -2.472, 17.995], [-2.346, 4.207, 17.917], [-5.457, 1.482, 17.954], [-4.64, 3.658, 18.801], [-1.618, 6.414, 18.888], [-3.88, -0.23, 18.821], [-0.844, 2.432, 18.953], [-3.959, 5.933, 19.644], [-6.946, 3.322, 19.658], [-3.118, 1.952, 19.828], [-6.215, -0.681, 19.607], [-5.452, 1.517, 20.457], [-2.386, 4.208, 20.374], [-4.784, -2.436, 20.518], [-1.533, 0.167, 20.357]]}}], "notes_on_the_results": {"notes": ["the search could add or remove atoms at the chemical potentials given, as if from a reservoir, and the interface energy includes what that gained; had the two crystals been their only source, with pure elements left over, the same cells would give 2.41 J/m², or less if those elements reacted in turn"]}, "run_times": ["structure search with the learned potential PET-MAD (194 atoms): 756 s on 16 vCPUs (AMD EPYC).", "r²SCAN relaxation in our DFT code (194 atoms): 119 s on 16 vCPUs (Intel Xeon).", "r²SCAN single point in our DFT code (194 atoms): 1,116 s on 16 vCPUs (AMD EPYC)."]}